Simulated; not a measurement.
{"formula": "AgMnPO4", "space_group": "P-1", "property": "altermagnetism and spin splitting", "method": {"name": "r²SCAN+U (U = 1.7 eV on Mn)", "program": "dft", "known_error": "Its classing of a given order agreed with a second analysis for all 137 antiferromagnets in our tests, so it is as sure as the calculated order and structure."}, "notes": ["The remaining notes are on the crystal's structure and ground state.", "In our tests on oxides, the gap in r²SCAN with a U missed measured ones by 0.5 eV on average, and was about as often too wide as too narrow.", "r²SCAN+U can choose the wrong magnetic order, or give one to a crystal that really has none."], "structure": {"cell": {"a": 5.73, "b": 6.645, "c": 9.69, "alpha": 74.33, "beta": 80.47, "gamma": 77.67}, "sites": [["Ag", "2i", 0.1748, 0.4772, 0.2587], ["Ag", "2i", 0.3066, 0.6247, 0.6224], ["Mn", "2i", 0.2182, 0.8313, 0.9286], ["Mn", "2i", 0.339, 0.9341, 0.288], ["P", "2i", 0.1865, 0.1503, 0.5881], ["P", "2i", 0.3113, 0.2907, 0.9632], ["O", "2i", 0.0742, 0.7365, 0.3764], ["O", "2i", 0.1301, 0.1627, 0.9421], ["O", "2i", 0.2193, 0.1229, 0.4343], ["O", "2i", 0.2275, 0.5272, 0.904], ["O", "2i", 0.2327, 0.9326, 0.6988], ["O", "2i", 0.3455, 0.2357, 0.1265], ["O", "2i", 0.372, 0.2807, 0.6036], ["O", "2i", 0.4343, 0.7825, 0.1112]], "relaxed_in": "r²SCAN+U (U = 1.7 eV on Mn)", "starting_structure": "a calculated one from the Materials Project"}, "values": {"is_altermagnet": false, "largest_spin_moment_within_a_sphere_μB": 4.19}, "ground_state": {"method": "r²SCAN+U", "program": "dft", "energy_above_hull_meV_per_atom": 0, "magnetic_order": "antiferromagnetic"}, "notes_on_the_results": {"notes": ["In the calculated order, spins are opposed in all of the Mn1–Mn2 pairs at 3.38 Å and in all at 3.92 Å. An element's sites are numbered as they come in the structure. The real crystal's pattern can be another.", "It isn't an altermagnet, since a translation takes one spin's atoms to the other's, which makes the two spins' bands the same at every k-point. None of the orders that were searched is one."]}}